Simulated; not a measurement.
{"formula": "CuVO3", "space_group": "R-3", "property": "barrier to an ion's migration", "of": {"ion": "Cu", "charge": 1, "mechanism": "vacancy", "path": "the easiest"}, "method": {"name": "r²SCAN in a supercell, on paths from nudged elastic bands in the learned potential PET-MAD", "program": "The DFT code, with UPET 0.3.1 and ASE 3.30 for the paths", "known_error": "For vacancies of singly charged cations in eleven crystals in our tests, plain r²SCAN missed measured barriers by 0.1 eV on average, and at worst by 0.3 eV."}, "notes": ["The barrier is the least energy, above the lowest form of one isolated vacancy, at which the hops that were found join into an endless path. The energy to make the vacancy, its binding to other defects, and zero-point motion are left out.", "The supercell has 80 atoms and repeats every 9.9 Å, with the crystal's lattice held. The vacancy is made by removing Cu⁺, against a uniform background charge, so no polaron goes with it.", "The potential's own values and the size corrections come from structures that the learned potential PET-MAD relaxed and DFT didn't. The potential was trained on r²SCAN, and has no notion of charge.", "Each energy has its own size correction, for the strain between the defect and its periodic copies, which the potential finds in a cell of 320 atoms.", "Fixed settings of the search for hops, unless a run says otherwise: BFGS relaxes the defect's forms to 0.015 eV/Å or for 150 steps, whichever comes first. A band starts with 5 to 9 images between its ends, and has springs of 1 eV/Å² and the improved tangent. FIRE moves it to 0.3 eV/Å or for 25 steps, and then, with its top image climbing and looser limits for the others, to 0.04 eV/Å or for 80 steps. A band that passes a resting place is split there. A top image that hasn't settled is then moved on its own, by BFGS. A hop is given up if its ends relax to other places, if over 0.12 eV/Å is left on its top image, or if an atom jumps over 2.2 Å between images. In a larger cell BFGS relaxes each form and saddle to 0.01 eV/Å or for 110 steps, with a saddle kept from moving along its band. Any band still running 120 minutes into the search is stopped, and so is any relaxation at 180 minutes.", "Fixed settings of DFT's correction of a hop: it takes up to 10 quasi-Newton steps, which start from the potential's force constants and move no atom over 0.2 Å. They end once the next is predicted to change the energy by under 0.02 eV, or 0.06 after the last that is allowed, and that change is added. A saddle whose first forces reach 0.15 eV/Å (rms) is also tested by a step off it, if any step is left.", "The remaining notes are on the crystal's structure and ground state.", "r²SCAN puts Cu's and Ag's filled d levels too high, so such a compound's gap is typically 0.8 to 1.5 eV too narrow, and can close."], "caution": "Some of these results are doubtful; see the notes after them.", "values": {"barrier_eV": 0.4, "path_crosses_the_crystal": "in the ab plane", "hops_calculated_in_DFT": [{"between": "two Cu sites", "length_Å": 2.93, "saddle_above_the_lowest_form_eV": 0.4}], "neighbours_of_the_moving_ion": {"at_the_limiting_saddle": "2 O at 1.78 Å", "nearest_other_atom_there": "O at 2.31 Å", "nearest_O_there_had_they_not_moved": "1.55 Å", "nearest_O_when_it_is_on_its_lattice_site": "6 at 2.02 to 2.24 Å"}, "size_correction_in_the_barrier_eV": -0.01, "by_the_learned_potential_alone": {"barrier_eV": 0.36, "energies_along_the_limiting_hop_without_size_correction_eV": [0.0, 0.11, 0.31, 0.37, 0.29, 0.1, 0.01], "limiting_hop_bows_by_Å": 0.0}}, "structure": {"cell": {"a": 4.929, "c": 14.059}, "sites": [["Cu", "6c", 0, 0, 0.1415], ["V", "6c", 0, 0, 0.3552], ["O", "18f", 0.0078, 0.37, 0.9237]], "relaxed_in": "r²SCAN", "starting_structure": "a calculated one from the Materials Project"}, "ground_state": {"method": "r²SCAN", "program": "dft", "energy_above_hull_meV_per_atom": 0, "magnetic_order": "none"}, "notes_on_the_results": {"notes": ["For the vacancy, DFT's energy is that of a structure which the potential relaxed and DFT didn't, since DFT's forces on it were already small.", "On the potential's vacancy and saddle, r²SCAN found forces of 0.08 eV/Å (rms). Relaxing the saddle in r²SCAN moved atoms by up to 0.04 Å. That took 1 step for the saddle.", "Joining hops into one network in all three directions takes 0.70 eV without a size correction, by a calculation that rests partly on structures which only the potential relaxed.", "In the supercell the potential has 0.37 eV for the saddle that limits its own easiest path, and on the same structures, with no atom moved, a second potential, PET-OMat, has 0.59 eV.", "The search follows a limited number of forms and hops, and can miss a lower path. Of 5 candidate hops, 2 were followed to a saddle."]}, "run_times": {"this_property": ["The learned potential PET-MAD, relaxations and nudged elastic bands for a vacancy's hops (79 atoms, at least 2 paths, minima and saddles relaxed again with 319 atoms): 88 s on 16 vCPUs (AMD EPYC).", "The learned potential PET-MAD, finite-difference Hessian to precondition DFT's steps, 2 runs (79 atoms): 67 to 73 s each on 4 vCPUs (AMD EPYC).", "r²SCAN single point (79 atoms, 9 k-points, charged cell): 25 s on 4 vCPUs (AMD EPYC).", "r²SCAN single point, 2 runs (79 atoms, 9 k-points, charged cell): 22 to 28 s each on 16 vCPUs (AMD EPYC).", "Together these used 48 vCPU-minutes."]}}